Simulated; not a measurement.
{"formula": "CaCoGa3", "space_group": "C2/m", "property": "electric field gradients and quadrupole couplings", "method": {"name": "r²SCAN", "program": "dft", "known_error": "In our tests on 74 crystals, none a known magnet or with a U, 83 quadrupole couplings lay typically 10% from the measured ones, but small ones can be far off, and in four salts with nearly degenerate d orbitals Fe's Mössbauer splittings were mostly 1.6 to 3 times too large."}, "notes": ["The gradients are for atoms at rest. Vzz is the tensor's principal value of largest size. A coupling is the size of eQVzz/h, for the isotope's tabulated quadrupole moment Q (Stone, IAEA, INDC(NDS)-0833, 2021). A site's number counts its element's sites in the structure's order.", "The gradients are those of the magnetic state, whose order, uneven filling of the orbitals or slight distortion can give a site a gradient or an asymmetry that the structure's symmetry forbids. Where it makes a site's atoms differ, the largest is given. An NQR line leaves out the hyperfine field of that order, which would split it.", "The remaining notes are on the crystal's structure and ground state.", "r²SCAN puts the magnetic metals Cr, Fe and Co too low in energy beside many of their compounds, so one that has been made can seem unstable, most of all where that element is among its competing phases.", "r²SCAN can give a metal moments that are too large, or that the real one lacks, and can choose the wrong order."], "caution": "Some of these results are doubtful; see the notes after them.", "values": {"sites": {"Ca": {"Vzz_1e21_V_per_m2": -1.63, "asymmetry": 0.85, "isotope": "43Ca", "quadrupole_coupling_size_MHz": 1.61, "highest_NQR_line_MHz": 0.317}, "Co": {"Vzz_1e21_V_per_m2": 1.39, "asymmetry": 0.48, "isotope": "59Co", "quadrupole_coupling_size_MHz": 14.1, "highest_NQR_line_MHz": 2.96}, "Ga1": {"Vzz_1e21_V_per_m2": -14.8, "asymmetry": 0.32, "Vzz_axis": "at 15° to its shortest bond (to Co)", "isotope": "69Ga", "quadrupole_coupling_size_MHz": 61.1, "highest_NQR_line_MHz": 31.1}, "Ga2": {"Vzz_1e21_V_per_m2": 7.61, "asymmetry": 0.83, "Vzz_axis": "at 90° to its shortest bond (to Ga)", "isotope": "69Ga", "quadrupole_coupling_size_MHz": 31.5, "highest_NQR_line_MHz": 17.4}, "Ga3": {"Vzz_1e21_V_per_m2": -9.5, "asymmetry": 0.79, "Vzz_axis": "at 23° to its shortest bond (to Co)", "isotope": "69Ga", "quadrupole_coupling_size_MHz": 39.3, "highest_NQR_line_MHz": 21.6}}}, "structure": {"cell": {"a": 11.475, "b": 6.109, "c": 5.02, "beta": 93.24}, "sites": [["Ca", "4i", 0.1546, 0, 0.488], ["Co", "4i", 0.3859, 0, 0.8206], ["Ga", "4e", 0.25, 0.25, 0], ["Ga", "4g", 0, 0.1962, 0], ["Ga", "4i", 0.4088, 0, 0.3385]], "relaxed_in": "r²SCAN", "starting_structure": "a calculated one from the Alexandria database"}, "ground_state": {"method": "r²SCAN", "program": "dft", "energy_above_hull_meV_per_atom": 80, "magnetic_order": "ferromagnetic", "kind_of_order_is_decided_in_this_method": false}, "notes_on_the_results": {"notes": ["By Löwdin's projections, Ga1's p orbital along the axis of Vzz holds 0.94 electrons, and the two across it 0.65 each on average; Ga2's p orbital along the axis of Vzz holds 0.69 electrons, and the two across it 0.84 each on average; Ga3's p orbital along the axis of Vzz holds 0.88 electrons, and the two across it 0.69 each on average. These counts move charge from anions to cations, so they compare only between sites with like neighbours, and to about 0.03 electron. In our tests such counts followed large changes of a gradient, but not always those of about 10%.", "At Ca and Co, a coarser mesh of k-points may change the gradient by up to a quarter, or by 0.04 × 10²¹ V/m² where it is small.", "Where the asymmetry is near 1, Vzz's sign and axis say little.", "The remaining notes are on the crystal's structure and ground state.", "The magnetic order is undecided, since the lowest states are too close to rank with confidence."]}, "run_times": {"this_property": ["r²SCAN single point with electric field gradients, 2 runs (10 atoms, spin-polarised): 64 s (1,152 k-points) and 1.8 min (2,352 k-points) on 16 vCPUs (AMD EPYC).", "r²SCAN single point (10 atoms, 576 k-points, spin-polarised): 33 s on 16 vCPUs (AMD EPYC).", "Together these used 55 vCPU-minutes."]}}